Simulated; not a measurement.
{"formula": "BaWF6", "space_group": "C2/m", "property": "effective masses", "method": {"name": "r²SCAN+U without spin–orbit coupling or phonons, as the bare bands' conductivity masses, averaged over each edge's carriers at 300 K", "program": "The DFT code and BoltzTraP2 26.3.1"}, "notes": ["A carrier's mass is the harmonic mean over directions.", "The distance to the next band is the least at one k-point, among the states within 0.1 eV of the edge.", "A density-of-states mass is that of one band with both spins which would hold as many carriers.", "Spin–orbit coupling on its heavy atoms can change the masses markedly.", "The moments are held in their order, which a real crystal may have lost at 300 K. Another order, even of nearly the same energy, can halve or double a heavy mass.", "Values are capped at 50 mₑ. A heavier mass is only rough, and the interpolation's noise can make it far too light.", "These masses can depend strongly on the U, and with the same U two codes differed by a quarter in one of our tests. Real carriers in such a crystal may hop as small polarons, which are left out.", "Coordinates of k are in the reciprocal axes of the conventional cell.", "The remaining notes are on the crystal's structure and ground state.", "The gap in r²SCAN+U may be too narrow, but a U on Mo or W can also open a gap in a crystal that is really a metal.", "The magnetic orders were compared without spin–orbit coupling, which is strong on W, and can change which is lowest.", "r²SCAN+U can choose the wrong magnetic order, or give one to a crystal that really has none."], "caution": "Some of these results are doubtful; see the notes after them.", "structure": {"cell": {"a": 7.445, "b": 7.945, "c": 4.639, "beta": 114.5}, "sites": [["Ba", "2a", 0, 0, 0], ["W", "2b", 0, 0.5, 0], ["F", "4i", 0.2211, 0, 0.6411], ["F", "8j", 0.0964, 0.3255, 0.8072]], "relaxed_in": "r²SCAN+U (U = 3 eV on W)", "starting_structure": "a calculated one from the Alexandria database"}, "values": {"electron_mass_mₑ": "over 50", "electron_masses_by_direction_mₑ": {"along b": 20, "at 3° from the normal to the bc plane": "over 50", "at 3° from c": "over 50"}, "electron_density_of_states_mass_mₑ": 21, "effective_density_of_conduction_states_at_300_K_per_cm3": 2.5e+21, "conduction_bottom_at": "zone-boundary point k = (0, 0, 0.5)", "distance_to_the_next_conduction_band_of_its_spin_eV": 1.96, "distance_to_the_conduction_bottom_of_the_other_spin_eV": 1.01, "hole_mass_mₑ": 12, "hole_masses_by_direction_mₑ": {"at 3° from c": 7.5, "along b": 13, "at 3° from the normal to the bc plane": 19}, "hole_density_of_states_mass_mₑ": 6.3, "effective_density_of_valence_states_at_300_K_per_cm3": 4e+20, "valence_top_at": "zone-boundary point k = (0, 1, 0)", "distance_to_the_next_valence_band_of_its_spin_eV": 0.09, "distance_to_the_valence_top_of_the_other_spin_eV": "over 3"}, "ground_state": {"method": "r²SCAN+U", "program": "dft", "energy_above_hull_meV_per_atom": 68, "magnetic_order": "ferromagnetic", "kind_of_order_is_decided_in_this_method": false}, "notes_on_the_results": {"notes": ["Electrons, whose edge lies at the zone-boundary point k = (0, 0, 0.5): 20.3 mₑ along b, 310 at 3° from the normal to the bc plane and 610 at 3° from c, with a harmonic mean of 55. Their density-of-states mass, that of one band with both spins which would hold as many carriers as all their valleys do, is 21.2 mₑ. At the edge's own wavevector, the next band of its spin lies 3.29 eV higher. Among the states within 0.1 eV of the edge, that vertical distance falls to about 1.96 eV. The other spin's edge lies about 1.01 eV higher.", "Holes, whose edge lies at the zone-boundary point k = (0, 1, 0): 7.53 mₑ at 3° from c, 13.4 along b and 19.1 at 3° from the normal to the bc plane, with a harmonic mean of 11.6. Their density-of-states mass, that of one band with both spins which would hold as many carriers as all their valleys do, is 6.30 mₑ. At the edge's own wavevector, the next band of its spin lies 0.29 eV lower. Among the states within 0.1 eV of the edge, that vertical distance falls to about 0.09 eV. The other spin's edge lies about 3.54 eV lower.", "The remaining notes are on the crystal's structure and ground state.", "The crystal lies 68 meV per atom above another structure of this formula, one built by analogy with a form of BaCrF₆, in space group C2/m too but with its atoms arranged differently.", "The magnetic order is undecided, since the lowest states are too close to rank with confidence.", "The gap depends on the order: in r²SCAN+U and on the same k-points, another state, with opposed spins and no net moment, has a gap that is 0.09 eV wider."], "on_the_method": {"known_error": "We have no test on magnets or on bands as narrow as its electrons' and holes', whose masses depend strongly on the functional and the U, and whose real carriers often hop as small polarons."}}, "run_times": {"this_property": ["r²SCAN+U single point with band energies, 4 runs (8 atoms, 288 k-points, spin-polarised): from 13 s (bands at 56 k-points) to 23 s (bands at 128 k-points) on 16 vCPUs (AMD EPYC), summing to 68 s.", "BoltzTraP2, band interpolation and Boltzmann transport (8 atoms, 3 bands, 144 irreducible k-points): 5 s on 4 vCPUs (AMD EPYC).", "Together these used 18 vCPU-minutes."]}}